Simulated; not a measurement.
{"formula": "ZrRuSn", "space_group": "P-62m", "property": "Bader charges", "method": {"name": "r²SCAN, with Bader's analysis of the density", "program": "our DFT code", "known_error": "In our tests on over 100 crystals, our DFT code's and VASP's mean charges of an element differed by 0.01 e in the median, and by about 0.3 e at most, in perchlorates, where our DFT code's match a calculation with all the electrons."}, "notes": ["Sites are numbered by element in the order of the structure's list, and are given only where an element's atoms differ by 0.05 e or more.", "A Bader charge is not an oxidation state: in a salt it's usually smaller, and in an alloy it also counts how the atoms share the space.", "Our own script averages the atoms' charges, and gives any maximum of the density on a bond between two like atoms of a non-metal or metalloid to those atoms.", "Electrons between the atoms, as in an electride, count as an atom's unless the density has a maximum there.", "The values leave out spin–orbit coupling."], "values": {"mean_charges_e": {"Zr": 1.54, "Ru": -1.36, "Sn": -0.17}, "charges_of_unlike_sites_e": {"Ru1": -1.1, "Ru2": -1.49}, "mean_basin_volumes_Å3": {"Zr": 14.2, "Ru": 21.6, "Sn": 20.4}}, "structure": {"cell": {"a": 7.639, "c": 3.337}, "sites": [["Zr", "3f", 0.3891, 0, 0], ["Ru", "1a", 0, 0, 0], ["Ru", "2d", "1/3", "2/3", 0.5], ["Sn", "3g", 0.7195, 0, 0.5]], "relaxed_in": "r²SCAN", "starting_structure": "a calculated one from the Alexandria database"}, "ground_state": {"method": "r²SCAN", "program": "our DFT code", "energy_above_hull_meV_per_atom": 42, "magnetic_order": "none"}, "run_times": {"this_property": ["Our DFT code, r²SCAN single point with Bader charges (9 atoms, 735 k-points): 45 s on 4 vCPUs (AMD EPYC)."]}}